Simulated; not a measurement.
{"formula": "SmMgGa", "space_group": "P-62m", "property": "Seebeck coefficient against doping and temperature", "of": {"carriers": "holes"}, "method": {"name": "Boltzmann equation at a constant relaxation time, on r²SCAN's bands with spin–orbit coupling", "program": "VASP 6.6.1 and BoltzTraP2 26.3.1", "known_error": "In our tests on six undoped semimetals at 300 K, it had the wrong sign in four, and missed the measured coefficients by 9 to 177 μV/K. In later tests with our DFT code on ScAs and WSi₂, whose bands overlap by over 1 eV, it had the right signs, and missed their small coefficients by up to 7 μV/K. Our only test on a doped crystal whose bands overlap by over 0.1 eV in r²SCAN was Cu₃SbSe₄, which is really a semiconductor, and there it missed measured coefficients by up to 340 μV/K."}, "notes": ["The bands are VASP's, with its own PAW files, since our DFT code can't give spin–orbit coupling with the PAW files that we made to hold 4f in the core. So their gap without the coupling can differ from the ground state's.", "BoltzTraP2 interpolated the bands from 511 k-points that symmetry leaves distinct, and misses further points near the edges by about 2 meV.", "Each mass is that of one parabolic band with as many holes and the same conductivity or Seebeck coefficient. Those are of the holes alone, and count the undoped crystal's own among them.", "The values without an axis are for grains of all orientations side by side.", "While one sign of carrier conducts, the coefficient depends on how the relaxation time changes with energy, and not on its length. The second set of values has scattering in proportion to the density of states, which in doped crystals missed measurements by more, nearly always falling short, and sometimes had the wrong sign. Among undoped semimetals it had the measured sign in CoSi, NbP, NbAs, TaAs and ScAs, but on r²SCAN's bands not in Fe₂VAl.", "Doping only moves the Fermi level in the static crystal's bands, which is crude at 10²¹ per cm³. Phonon drag and polarons are left out, and whether the crystal can be so doped or so heated isn't calculated.", "The remaining notes are on the crystal's structure and ground state.", "Sm is calculated as trivalent, with its 4f electrons held in the core, so their moment and levels are left out. Its PAW file is pslibrary's, regenerated with an added f projector that was set by agreement with VASP."], "caution": "Some of these results are doubtful; see the notes after them.", "values": {"net_doping_per_cm3": [1e+18, 1e+19, 1e+20, 1e+21], "seebeck_coefficient_microvolt_per_K": {"300 K": [-26, -26, -22, 21], "600 K": [-37, -36, -27, 43], "900 K": [-35, -34, -27, 43]}, "seebeck_coefficient_with_scattering_by_density_of_states_microvolt_per_K": {"300 K": [14, 13, 7, -33], "600 K": [11, 10, 5, -35], "900 K": [4, 4, 1, -28]}, "seebeck_coefficient_by_axis_microvolt_per_K": {"a": {"300 K": [-14, -13, -7, 13], "600 K": [-36, -35, -24, 28], "900 K": [-53, -53, -44, 27]}, "c": {"300 K": [-34, -34, -32, 26], "600 K": [-37, -36, -29, 54], "900 K": [-21, -21, -14, 54]}}, "conductivity_over_relaxation_time_1e18_per_ohm_m_s": {"300 K": [31, 31, 28, 39], "600 K": [33, 33, 32, 39], "900 K": [38, 38, 37, 41]}, "conductivity_over_relaxation_time_by_axis_1e18_per_ohm_m_s": {"a": {"300 K": [18, 18, 17, 24], "600 K": [20, 20, 20, 23], "900 K": [24, 24, 24, 24]}, "c": {"300 K": [57, 56, 51, 70], "600 K": [59, 59, 56, 69], "900 K": [66, 66, 65, 73]}}, "undoped_seebeck_coefficient_microvolt_per_K": {"300 K": -26, "600 K": -37, "900 K": -35}, "undoped_seebeck_coefficient_with_scattering_by_density_of_states_microvolt_per_K": {"300 K": 14, "600 K": 11, "900 K": 4}, "undoped_seebeck_coefficient_by_axis_microvolt_per_K": {"a": {"300 K": -14, "600 K": -37, "900 K": -54}, "c": {"300 K": -34, "600 K": -37, "900 K": -22}}, "undoped_conductivity_over_relaxation_time_1e18_per_ohm_m_s": {"300 K": 31, "600 K": 33, "900 K": 38}, "undoped_conductivity_over_relaxation_time_by_axis_1e18_per_ohm_m_s": {"a": {"300 K": 18, "600 K": 20, "900 K": 24}, "c": {"300 K": 57, "600 K": 59, "900 K": 66}}, "undoped_carriers_of_each_sign_per_cm3": {"300 K": 1.6e+20, "600 K": 2.3e+20, "900 K": 3.7e+20}, "fermi_level_below_the_valence_band_top_eV": {"300 K": [0.27, 0.27, 0.3, 0.49], "600 K": [0.29, 0.29, 0.31, 0.47], "900 K": [0.3, 0.3, 0.32, 0.45]}, "conductivity_mass_in_electron_masses": {"300 K": [0.36, 0.36, 0.38, 0.72], "600 K": [0.43, 0.43, 0.46, 0.77], "900 K": [0.57, 0.58, 0.6, 0.85]}, "seebeck_mass_in_electron_masses": {"300 K": [0.44, 0.45, 0.49, 0.71], "600 K": [0.58, 0.58, 0.62, 0.97], "900 K": [0.75, 0.75, 0.78, 1.1]}, "highest_power_factor_over_relaxation_time_1e10_W_per_m_K2_s": {"300 K": 2.4, "600 K": 7.2, "900 K": 7.6}, "doping_at_that_power_factor_per_cm3": {"300 K": 6e+20, "600 K": 1e+21, "900 K": 1e+21}, "seebeck_coefficient_at_that_power_factor_microvolt_per_K": {"300 K": 27, "600 K": 43, "900 K": 43}, "overlap_of_these_bands_eV": 0.39}, "structure": {"cell": {"a": 7.37, "c": 4.483}, "sites": [["Sm", "3f", 0.4243, 0, 0], ["Mg", "3g", 0.7573, 0, 0.5], ["Ga", "1a", 0, 0, 0], ["Ga", "2d", "1/3", "2/3", 0.5]], "relaxed_in": "r²SCAN", "starting_structure": "a measured one from the Crystallography Open Database"}, "ground_state": {"method": "r²SCAN", "program": "our DFT code", "energy_above_hull_meV_per_atom": 0, "magnetic_order_without_4f_moments": "none"}, "notes_on_the_results": {"notes": ["The undoped crystal's own electrons and holes change the coefficient by 10 μV/K or more up to 10²⁰ per cm³ at 300 K, up to 10²¹ at 600 K and up to 10²¹ at 900 K, and the second set's often at heavier doping and lower temperature too. Those values, of which some even have their sign reversed, hang on the overlap, and on giving electrons and holes the same relaxation time. r²SCAN can close a real gap. In our DFT code and without spin–orbit coupling, HSE06 gives these bands no gap.", "The bands have an overlap of 0.39 eV, against an overlap of 0.38 eV without spin–orbit coupling. A narrow gap or an overlap can change much with the method, and these results with it. The 4f electrons of Sm are held in the core. That leaves out their moments, which would scatter the carriers, and their levels, which may lie in the gap and trap them.", "Within 0.3 eV of their top, the valence bands have maxima at Γ (one valley) and at Γ (one valley, 0.03 eV lower).", "If the real crystal has a gap, even HSE06 may leave it too narrow or closed, since the structure was relaxed without one, which can move the bonds that set it.", "The undoped values hang on the overlap, and the coefficient above all on the assumption that electrons and holes have the same relaxation time. At 300, 600 and 900 K the two sets disagree even in its sign, so the bands alone don't settle it.", "The highest power factor is sought among the dopings of 10¹⁷ to 10²¹ per cm³ that give the coefficient the carriers' own sign, and leave the Fermi level within 0.5 eV of the overlap. At 600 and 900 K it is still rising at one of those limits. At 300, 600 and 900 K its coefficient is under 100 μV/K in size, so the carriers' own conduction of heat would leave a poor thermoelectric.", "The remaining notes are on the crystal's structure and ground state.", "Learned potentials relaxed some other structures of this formula and put them higher, and DFT didn't calculate them, so one may still be lower."]}, "run_times": {"this_property": ["VASP, r²SCAN single point, 2 runs (9 atoms): 64 s (36 k-points, light settings) and 6.8 min (324 k-points) on 4 vCPUs.", "VASP, r²SCAN single point with band energies (9 atoms, 243 k-points, bands at 304 k-points): 8.2 min on 16 vCPUs (AMD EPYC).", "VASP, r²SCAN+SOC single point with band energies, 4 runs (9 atoms, 324 k-points): from 25 min (bands at 25 k-points) to 59 min (bands at 248 k-points) on 16 vCPUs, summing to 2.8 h.", "BoltzTraP2, band interpolation and Boltzmann transport (9 atoms, 24 bands, 511 irreducible k-points): 29 s on 4 vCPUs (AMD EPYC).", "BoltzTraP2, band interpolation and search for valleys (9 atoms, 24 bands, 511 irreducible k-points): 20 s on 4 vCPUs (AMD EPYC).", "Together these used 47 vCPU-hours."]}}